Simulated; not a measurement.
{"formula": "BaNiF6", "space_group": "R-3m", "property": "lattice thermal conductivity", "of": {"temperature_K": 300}, "method": {"name": "harmonic phonons by finite displacements in r²SCAN+U", "program": "Our DFT code for the forces and phonopy 4.13 for the interpolation, with our own scripts for the force constants and sums", "known_error": "In our tests of r²SCAN, 11 of 136 crystals with a measured structure had an imaginary mode, and in 7 crystals whose lowest mode was at 20i to 73i cm⁻¹, VASP's lay within 9 cm⁻¹ of it."}, "notes": ["The remaining notes are on the crystal's structure and ground state.", "In a compound of low-spin Fe, Co or Ni without moments, the gap in r²SCAN+U can be too wide as well as too narrow."], "caution": "Some of these results are doubtful; see the notes after them.", "structure": {"cell": {"a": 7.32, "c": 6.966}, "sites": [["Ba", "3a", 0, 0, 0], ["Ni", "3b", 0, 0, 0.5], ["F", "18h", 0.1126, 0.8874, 0.6518]], "relaxed_in": "r²SCAN+U (U = 2.4 eV on Ni)", "starting_structure": "a calculated one from the Materials Project"}, "values": {"conductivity_W_per_m_K": null}, "ground_state": {"method": "r²SCAN+U", "program": "our DFT code", "energy_above_hull_meV_per_atom": 0, "magnetic_order": "none"}, "notes_on_the_results": {"notes": ["No conductivity was calculated, since the Boltzmann equation needs every phonon to be real.", "There are imaginary modes at 1 of the 6 wavevectors that were calculated. The lowest calculated mode is 44i cm⁻¹ at Γ. It has 100% of its kinetic energy on F, and moves the atoms mostly perpendicular to c. F moves furthest. So the crystal would distort at 0 K, unless zero-point motion prevents it. Heat can make such a structure stable, which harmonic phonons can't show.", "The remaining notes are on the crystal's structure and ground state.", "Learned potentials relaxed some other structures of this formula and put them higher, and DFT didn't calculate them, so one may still be lower."]}, "run_times": {"this_property": ["Our DFT code, r²SCAN+U single point (8 atoms, 432 k-points): 15 s on 4 vCPUs (AMD EPYC).", "Our DFT code, r²SCAN+U single point, 38 runs: from 10 s (8 atoms, 432 k-points) to 53 s (32 atoms, 108 k-points) on 16 vCPUs (AMD EPYC), summing to 16 min.", "Our DFT code, r²SCAN+U DFPT permittivity and Born charges with their ground state (8 atoms, 175 k-points, 384-point k-mesh for the field's response in a reduced basis, 1,440-point k-mesh for the sum of the electric susceptibility): 1.8 min on 16 vCPUs (AMD EPYC).", "phonopy, phonon spectrum and thermal properties from given force constants (8 atoms): 3 s on 4 vCPUs (AMD EPYC).", "phonopy, phonon density of states from given force constants (8 atoms): 2 s on 4 vCPUs (AMD EPYC).", "Together these used 4.7 vCPU-hours."]}}